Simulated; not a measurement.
{"formula": "CeRuH6", "space_group": "R-3m", "property": "effective masses", "method": {"name": "r²SCAN without spin–orbit coupling or phonons, as the bare bands' conductivity masses, averaged over each edge's carriers at 300 K", "program": "The DFT code and BoltzTraP2 26.3.1"}, "notes": ["A carrier's mass is the harmonic mean over directions.", "The distance to the next band is the least at one k-point, among the states within 0.1 eV of the edge.", "Coordinates of k are in the reciprocal axes of the conventional cell.", "The remaining notes are on the crystal's structure and ground state.", "r²SCAN leaves the 4f electron of trivalent Ce at the Fermi level, which can make an insulator a metal. A partly filled 4f shell has several states in r²SCAN, and a calculation can end in one that is up to 0.1 eV per atom above the lowest."], "caution": "Some of these results are doubtful; see the notes after them.", "structure": {"cell": {"a": 4.467, "c": 11.344}, "sites": [["Ce", "3a", 0, 0, 0], ["Ru", "3b", 0, 0, 0.5], ["H", "18h", 0.1524, 0.8476, 0.2475]], "relaxed_in": "r²SCAN", "starting_structure": "a calculated one from the Alexandria database"}, "values": {"electron_mass_mₑ": 18, "electron_masses_by_direction_mₑ": {"in the ab plane": 18, "along c": 18}, "electron_density_of_states_mass_mₑ": 19, "effective_density_of_conduction_states_at_300_K_per_cm3": 2.1e+21, "conduction_bottom_at": "near k = (0, 0, 0.33)", "distance_to_the_next_conduction_band_eV": 0.07, "hole_mass_mₑ": 3.4, "hole_masses_by_direction_mₑ": {"in the ab plane": 2.9, "along c": 5.4}, "hole_density_of_states_mass_mₑ": 16, "effective_density_of_valence_states_at_300_K_per_cm3": 1.6e+21, "valence_top_at": "near k = (0, 0.31, 1.01)", "distance_to_the_next_valence_band_eV": 0.3}, "ground_state": {"method": "r²SCAN", "program": "dft", "energy_above_hull_meV_per_atom": 88, "magnetic_order": "none"}, "notes_on_the_results": {"notes": ["HSE06 puts the conduction bottom at Γ, so the electrons' masses may differ from these.", "HSE06 puts the valence top at Γ, so the holes' masses may differ from these.", "The gap of these bands, 0.79 eV, is well under HSE06's with spin–orbit coupling, 1.56, so their edges may be other states than the real ones, or have other shapes.", "The conduction band may be cerium's 4f, which r²SCAN misplaces.", "The remaining notes are on the crystal's structure and ground state.", "At its size, the gap in r²SCAN is typically 20 to 40% too narrow, by our tests, and can be under half the real one."], "on_the_method": {"known_error": "We have no test on bands as narrow as its electrons' and holes', whose masses depend strongly on the functional, and whose real carriers often hop as small polarons."}}, "run_times": {"this_property": ["r²SCAN single point with band energies, 6 runs (8 atoms, 7×7×7 k-mesh): from 4 s (bands at 2 k-points) to 7 s (bands at 320 k-points) on 4 vCPUs (AMD EPYC), summing to 32 s.", "BoltzTraP2, band interpolation and Boltzmann transport (8 atoms, 9 bands, 589 irreducible k-points): 13 s on 4 vCPUs (AMD EPYC).", "Together these used 3.0 vCPU-minutes."]}}